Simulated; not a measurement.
{"material": "amorphous SiO₂/largely crystalline HfO₂ with an oxide layer of 75% Na and 25% Ti", "family": "dipole layers between amorphous silica and largely crystalline hafnia", "design": {"dopant": "Ti", "codopant": "Na", "share": 75}, "added_cations_1e14_per_cm2": {"Na": 5.44, "Ti": 1.81}, "method": "Learned potentials made this structure. NEP89 quenched the two films, and PET-MAD relaxed them, and then, with every mass set to 25 u, melted the middle of the stack at 5000 K, held it at 3200 K for 4.5 ps, cooled it to 1400 K in 9 ps and then to 100 K, and relaxed it. r²SCAN at 500 eV (PAW, Γ point, dipole correction) then relaxed it for up to 12 steps, towards 0.12 eV/Å. Atoms tagged 0 stayed where the potentials put them, and those tagged 2 moved as one body. The undoped stacks' and crystalline oxides' values were calculated beforehand in the DFT code, with the same PAW files. A threshold shift is the vacuum step of a blank, which is the same stack with a layer of HfO₂, less this stack's.", "check_against_measurements": "This method missed its check: for six elements, differences between mean shifts were 0.32 V off, where 0.25 was allowed and predicting no change gives 0.44. That supports a large change's direction, and not its size. The other quantities are unchecked. No measured shift was compared for Na. Measured with Ti alone, in other stacks: about +0.25 V for 1 nm of its oxide (Maeng et al., Applied Physics Letters 96, 082905, 2010).", "limits": "There is no silicon channel, gate metal or fixed charge, and the layer was put at the interface by hand. The potentials have no explicit long-range electrostatics. PET-MAD's energies favour large dipoles more than r²SCAN's do, so it probably exaggerates differences between layers. The slab's free faces can set its gap. The melt's height is fixed by an assumed volume for each oxide, which the added thickness mostly repeats.", "note": "This is one small glass. Its step scatters from glass to glass by 0.6 to 1.2 V, depending on the layer, so only the mean of many is a prediction. A state's shares are as the DFT code divides it among the atoms, and another division would give other shares.", "zero_of_the_shifts": "The blank only adds HfO₂ to HfO₂, which should shift nothing, yet its vacuum step lies 0.26 ± 0.05 V from that of the stack with no layer, for an unknown cause. So the zero of these shifts is unsure by about that much, and those from the blank were mostly more negative than the measured ones.", "threshold_shift_of_all_cells_V": {"mean": -1.309, "standard_error": 0.075, "cells": 128, "mean_from_the_stack_with_no_layer": -1.045}, "r2SCAN": {"vacuum_step_hafnia_less_silica_eV": 0.564, "slab_gap_eV": 2.74, "highest_filled_state_shares": {"Si": 0.0, "O": 0.95, "Hf": 0.04, "Ti": 0.0, "Na": 0.0}, "lowest_empty_state_shares": {"Si": 0.02, "O": 0.19, "Hf": 0.0, "Ti": 0.78, "Na": 0.01}, "threshold_shift_V": -1.415, "largest_force_left_eV_per_angstrom": 0.117, "dopants": {"Na": {"effective_coordination_number": 3.62, "oxygen_bond_angstrom": 2.356, "share_of_its_oxygens_on_Si": 0.35, "share_of_its_oxygens_on_Hf": 0.7}, "Ti": {"effective_coordination_number": 3.96, "oxygen_bond_angstrom": 1.837, "share_of_its_oxygens_on_Si": 0.56, "share_of_its_oxygens_on_Hf": 0.33}}, "Si_O_Si_bridges": 44, "oxygens_on_one_Si": 8, "O_O_bonds": 0}, "structure_from_the_learned_potentials": {"cell_angstrom": [10.5, 10.5, 28.0], "elements": "Si O Si O O O O O O Si O O O O Si Si O Si O Si O O O O Si O Si Si O O Si O O Si Si Si O O O Si O Si O O O Si Si Si Si O O O O O O O O O O O Si Si O O Si O O Si O O O O O O O Hf Hf O O Hf O O O Hf O O Hf O Hf O O Hf O Hf O O Hf Hf O O Hf O O Hf O O O O Hf Hf Hf O O O O O Hf O Hf O O O O O O O O Hf Hf O O O Hf Hf Hf O O O O O O Hf Hf O Ti Na O O O Na O Na Na O Ti O Na Na O", "tags": "000101000011010100011110011110011111011001010010000110010001110111100011112121111121212121212111112212112121222211122122222112111221221212221222111111111111111", "positions_angstrom": [[9.522, 5.212, 6.286], [1.116, 10.161, 7.496], [8.882, 2.516, 6.279], [3.845, 10.318, 11.613], [2.77, 6.05, 5.453], [7.048, 3.984, 17.05], [8.828, 3.955, 5.502], [6.67, 3.954, 8.852], [2.35, 8.626, 5.571], [1.227, 9.735, 5.906], [1.628, 5.64, 12.301], [7.878, 7.738, 12.503], [7.623, 1.512, 6.012], [4.31, 8.368, 9.849], [9.323, 7.994, 6.225], [3.303, 4.525, 9.011], [2.025, 3.406, 5.191], [4.542, 7.228, 8.736], [2.175, 1.933, 7.241], [3.759, 1.104, 10.621], [8.139, 3.121, 12.244], [0.766, 1.732, 9.501], [2.635, 2.1, 11.286], [5.944, 7.46, 7.917], [6.15, 8.318, 6.537], [5.315, 1.703, 10.578], [9.144, 6.97, 11.853], [10.14, 7.853, 9.338], [3.029, 0.533, 9.257], [8.635, 5.38, 7.653], [1.447, 2.0, 5.784], [7.205, 9.145, 10.301], [8.344, 0.954, 10.624], [6.85, 8.867, 11.878], [9.274, 3.992, 11.567], [1.392, 2.866, 10.55], [1.71, 0.561, 5.063], [4.206, 3.231, 9.172], [5.368, 8.233, 12.156], [3.375, 7.465, 6.021], [9.518, 6.581, 5.443], [6.849, 0.864, 15.472], [7.717, 8.217, 6.118], [4.2, 5.807, 9.45], [3.365, 7.484, 7.647], [2.111, 4.739, 6.167], [1.415, 7.052, 11.627], [8.258, 4.146, 8.628], [6.875, 0.624, 7.178], [3.033, 4.495, 7.462], [9.944, 7.774, 7.731], [7.205, 1.894, 14.282], [0.269, 3.29, 11.648], [5.924, 9.937, 6.63], [8.842, 2.826, 7.876], [9.804, 9.422, 9.755], [4.935, 7.755, 5.566], [0.576, 4.932, 6.665], [10.242, 9.147, 5.537], [1.078, 7.356, 9.993], [8.323, 10.182, 9.647], [5.685, 2.658, 9.243], [5.98, 1.523, 8.17], [9.053, 6.999, 10.225], [4.025, 8.721, 11.386], [9.032, 4.283, 10.014], [0.03, 7.742, 12.289], [1.67, 0.915, 8.394], [10.326, 1.927, 5.907], [8.086, 10.448, 8.023], [1.935, 4.211, 9.82], [2.662, 8.065, 11.982], [6.966, 10.219, 12.709], [10.421, 3.087, 14.489], [1.446, 4.707, 22.932], [10.156, 1.231, 15.075], [8.451, 6.152, 21.402], [10.23, 9.373, 17.337], [4.874, 8.924, 18.955], [10.261, 7.897, 18.848], [10.053, 4.091, 17.257], [2.7, 3.369, 14.059], [6.694, 2.316, 20.926], [10.202, 2.67, 18.749], [1.439, 2.264, 22.87], [5.422, 0.111, 15.413], [3.195, 3.559, 22.508], [3.029, 6.394, 17.208], [6.696, 3.566, 22.513], [1.377, 1.174, 19.184], [4.949, 9.958, 22.929], [3.288, 2.498, 18.848], [10.193, 7.559, 20.911], [3.254, 7.657, 18.758], [1.564, 8.917, 18.964], [8.477, 8.918, 19.139], [8.492, 10.37, 17.743], [1.545, 10.401, 17.495], [6.699, 10.286, 21.116], [8.452, 9.964, 22.927], [6.695, 2.733, 18.671], [3.199, 5.03, 21.117], [3.207, 9.195, 17.057], [4.896, 10.356, 17.53], [10.196, 10.285, 21.105], [7.045, 6.694, 17.133], [3.194, 2.309, 20.921], [1.349, 5.471, 15.298], [4.949, 0.901, 21.407], [10.199, 8.813, 22.495], [1.447, 0.898, 21.394], [10.188, 2.313, 20.915], [4.874, 3.62, 18.655], [10.056, 1.408, 17.155], [8.416, 6.434, 19.35], [8.447, 2.271, 22.878], [4.949, 6.149, 21.405], [3.258, 1.267, 17.257], [3.2, 8.812, 22.499], [6.709, 7.564, 20.92], [3.203, 7.558, 20.916], [3.201, 10.282, 21.108], [4.943, 4.71, 22.937], [10.102, 6.619, 17.292], [1.375, 6.386, 19.244], [1.448, 7.516, 22.864], [5.033, 1.114, 19.202], [1.241, 5.369, 17.338], [8.434, 5.258, 17.736], [8.459, 7.52, 22.877], [6.698, 5.037, 21.123], [8.439, 3.744, 19.182], [8.447, 0.905, 21.4], [1.448, 6.144, 21.398], [6.66, 7.776, 18.81], [4.942, 2.267, 22.882], [8.454, 1.233, 19.224], [4.954, 7.517, 22.875], [8.448, 4.714, 22.934], [10.198, 5.031, 21.113], [4.994, 6.475, 19.282], [6.704, 8.814, 22.505], [10.194, 3.56, 22.504], [1.45, 9.958, 22.919], [1.332, 4.306, 13.889], [2.47, 7.602, 15.345], [1.305, 0.278, 15.387], [9.221, 5.43, 12.368], [6.78, 1.373, 17.08], [0.492, 10.169, 11.714], [8.301, 0.026, 15.573], [3.38, 1.36, 14.843], [8.11, 3.875, 14.718], [6.73, 9.341, 17.394], [8.029, 1.245, 12.532], [9.592, 0.689, 13.141], [5.107, 5.308, 17.231], [7.256, 8.268, 15.431], [1.682, 3.676, 18.478]]}, "structure_after_r2SCAN": {"cell_angstrom": [10.5, 10.5, 28.0], "elements": "Si O Si O O O O O O Si O O O O Si Si O Si O Si O O O O Si O Si Si O O Si O O Si Si Si O O O Si O Si O O O Si Si Si Si O O O O O O O O O O O Si Si O O Si O O Si O O O O O O O Hf Hf O O Hf O O O Hf O O Hf O Hf O O Hf O Hf O O Hf Hf O O Hf O O Hf O O O O Hf Hf Hf O O O O O Hf O Hf O O O O O O O O Hf Hf O O O Hf Hf Hf O O O O O O Hf Hf O Ti Na O O O Na O Na Na O Ti O Na Na O", "tags": "000101000011010100011110011110011111011001010010000110010001110111100011112121111121212121212111112212112121222211122122222112111221221212221222111111111111111", "positions_angstrom": [[9.522, 5.212, 6.286], [1.116, 10.161, 7.496], [8.882, 2.516, 6.279], [3.868, 10.338, 11.594], [2.77, 6.05, 5.453], [7.285, 4.304, 16.788], [8.828, 3.955, 5.502], [6.67, 3.954, 8.852], [2.35, 8.626, 5.571], [1.227, 9.735, 5.906], [1.651, 5.678, 12.1], [7.942, 7.787, 12.5], [7.623, 1.512, 6.012], [4.343, 8.375, 9.842], [9.323, 7.994, 6.225], [3.316, 4.52, 9.007], [2.025, 3.406, 5.191], [4.542, 7.228, 8.736], [2.175, 1.933, 7.241], [3.763, 1.119, 10.608], [8.096, 3.246, 12.071], [0.761, 1.732, 9.478], [2.628, 2.102, 11.256], [5.944, 7.46, 7.917], [6.15, 8.318, 6.537], [5.315, 1.716, 10.578], [9.206, 7.03, 11.842], [10.163, 7.932, 9.329], [3.036, 0.534, 9.242], [8.635, 5.38, 7.653], [1.447, 2.0, 5.784], [7.242, 9.177, 10.295], [8.286, 1.065, 10.511], [6.918, 8.927, 11.882], [9.311, 4.07, 11.507], [1.392, 2.869, 10.518], [1.71, 0.561, 5.063], [4.224, 3.233, 9.152], [5.433, 8.297, 12.15], [3.375, 7.465, 6.021], [9.518, 6.581, 5.443], [6.971, 1.111, 15.3], [7.717, 8.217, 6.118], [4.204, 5.809, 9.444], [3.365, 7.484, 7.647], [2.111, 4.739, 6.167], [1.464, 7.132, 11.552], [8.258, 4.146, 8.628], [6.875, 0.624, 7.178], [3.033, 4.495, 7.462], [9.944, 7.774, 7.731], [7.216, 2.116, 14.066], [0.268, 3.322, 11.574], [5.924, 9.937, 6.63], [8.842, 2.826, 7.876], [9.825, 9.498, 9.744], [4.935, 7.755, 5.566], [0.576, 4.932, 6.665], [10.242, 9.147, 5.537], [1.131, 7.486, 9.937], [8.332, 10.236, 9.64], [5.699, 2.655, 9.251], [5.98, 1.523, 8.17], [9.104, 7.064, 10.217], [4.085, 8.751, 11.381], [9.097, 4.383, 9.951], [0.096, 7.81, 12.252], [1.67, 0.915, 8.394], [10.326, 1.927, 5.907], [8.086, 10.448, 8.023], [1.937, 4.198, 9.772], [2.726, 8.092, 11.974], [7.093, 10.27, 12.701], [10.453, 3.375, 14.31], [1.663, 5.082, 22.689], [10.31, 1.507, 14.901], [8.668, 6.527, 21.159], [10.416, 9.722, 17.104], [5.068, 9.274, 18.754], [10.457, 8.241, 18.605], [10.288, 4.431, 17.044], [2.771, 3.519, 13.859], [6.911, 2.691, 20.683], [10.41, 3.024, 18.526], [1.657, 2.638, 22.626], [5.566, 0.331, 15.229], [3.412, 3.934, 22.265], [3.252, 6.725, 16.971], [6.913, 3.941, 22.269], [1.576, 1.533, 18.939], [5.166, 10.333, 22.686], [3.508, 2.847, 18.613], [10.41, 7.934, 20.668], [3.46, 7.999, 18.52], [1.758, 9.275, 18.739], [8.687, 9.28, 18.933], [8.683, 10.707, 17.554], [1.744, 10.732, 17.288], [6.916, 10.661, 20.872], [8.669, 10.339, 22.683], [6.9, 3.09, 18.441], [3.416, 5.405, 20.874], [3.394, 9.514, 16.839], [5.073, 10.682, 17.34], [10.413, 10.66, 20.862], [7.269, 7.038, 16.886], [3.411, 2.684, 20.678], [1.575, 5.746, 15.082], [5.166, 1.276, 21.163], [10.416, 9.188, 22.252], [1.664, 1.272, 21.151], [10.405, 2.688, 20.672], [5.081, 3.967, 18.372], [10.243, 1.75, 16.928], [8.642, 6.799, 19.092], [8.664, 2.646, 22.635], [5.166, 6.524, 21.162], [3.452, 1.59, 17.027], [3.418, 9.186, 22.256], [6.926, 7.939, 20.677], [3.42, 7.932, 20.673], [3.418, 10.657, 20.865], [5.16, 5.085, 22.694], [10.333, 6.965, 17.036], [1.59, 6.746, 18.996], [1.666, 7.891, 22.621], [5.24, 1.48, 18.972], [1.471, 5.708, 17.141], [8.659, 5.6, 17.487], [8.676, 7.895, 22.634], [6.915, 5.412, 20.88], [8.64, 4.115, 18.942], [8.664, 1.28, 21.157], [1.665, 6.519, 21.155], [6.865, 8.111, 18.577], [5.159, 2.642, 22.639], [8.654, 1.608, 18.983], [5.171, 7.892, 22.632], [8.665, 5.089, 22.69], [10.415, 5.406, 20.869], [5.214, 6.827, 19.022], [6.921, 9.189, 22.262], [10.412, 3.935, 22.261], [1.667, 10.333, 22.676], [1.426, 4.514, 13.769], [2.699, 7.919, 15.144], [1.468, 0.571, 15.138], [9.286, 5.492, 12.339], [6.922, 1.7, 16.854], [0.556, 10.201, 11.759], [8.462, 0.346, 15.374], [3.556, 1.592, 14.663], [8.105, 4.11, 14.544], [6.928, 9.681, 17.196], [8.056, 1.386, 12.444], [9.672, 0.93, 12.972], [5.336, 5.667, 16.981], [7.508, 8.594, 15.251], [1.91, 4.025, 18.257]]}, "run_times": ["melt and quench of 2 cells with the learned potential PET-MAD, 64 runs (159 atoms): 2,550 to 6,234 s each on 4 vCPUs (AMD EPYC, Intel Xeon).", "r²SCAN relaxation, 128 runs (159 atoms): 99 to 938 s each on 16 vCPUs (AMD EPYC, Intel Xeon).", "HSE06 single point, 4 runs (159 atoms): 542 to 815 s each on 16 vCPUs (AMD EPYC, Intel Xeon)."]}